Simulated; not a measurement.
{"material": "Fm-3m CaSe(100) on Immm CsS(011)", "family": "junctions of semiconductors and insulators", "design": {"substrate": "CsS", "film": "CaSe", "fit": 1}, "method": "One abrupt interface between two stoichiometric slabs in vacuum, at 0 K, with the film strained to the substrate. Indices are on the axes of each space group's standard setting. Each crystal was relaxed beforehand in r²SCAN+rVV10 in VASP. The learned potential PET-MAD ranked its faces and endings, and with D3 chose the arrangement, and but for magnetic metals and some other magnets set the film's thinning and inner displacements and each slab's far face, which DFT holds as they are. r²SCAN+rVV10 in our DFT code (PAW, 480 eV, dipole correction) relaxed up to 6 Å on each side of the interface, and the same atoms of each slab alone, for up to three pairs of endings. The values are those of the pair with the highest work of separation less the cost of its two cuts, which is the potential's less what the bare slabs gain in DFT. Band edges are those of the unstrained bulk crystals in HSE06, plus any spin–orbit shift from r²SCAN in VASP, lined up by the atoms' potentials in each slab's middle, and followed to the interface along any field there.", "check_against_measurements": {"summary": "The valence offsets were compared with published measurements on 103 pairs, whatever face was measured, and the conduction offsets on 40, many of them derived from measured gaps. They were 0.91 and 0.93 eV off (root mean square). Half of the valence offsets were within 0.38 eV, but 19 missed by over 1 eV, and the worst by 3.9 eV. Sorted afterwards, those with a face that is said to be made neutral by a partly filled plane, or with a warning of a field, did no better than predicting no change, and those with a gap of over 6 eV were about 1.2 eV off. The work and the dipole are unchecked. About a fifth of the library was added after this comparison: most of its magnets, ordered alloys and semimetals, every crystal of over 24 atoms, and those with Pr, Nd or a noble gas.", "properties": {"valence offset": {"bar": "missed, with a mean error in a change of 0.92 eV, against a bar of 0.35 and 1.76 for predicting no change", "least_change_taken_as_resolved": "0.95 eV"}, "conduction offset": {"bar": "missed, with a mean error in a change of 0.70 eV, against a bar of 0.35 and 1.42 for predicting no change", "least_change_taken_as_resolved": "0.95 eV"}}}, "known_limit": "Our DFT code often warns that a k-mesh, which is shifted off Γ, lacks the crystal's symmetry. For 107 bulk crystals with that warning, the HSE06 gaps were within 0.1 eV of VASP's. Its effect on the slabs is untested.", "warnings": ["Nothing tests how far the two crystals would react in time, or whether this interface could be grown. Other faces, endings or oxygen contents can give very different values."], "caution": "Some of these results are doubtful; see the notes after them.", "substrate": {"formula": "CsS", "space_group": "Immm", "lattice_lengths_A": [5.132, 7.331, 8.886], "face": "(011)", "cells_in_the_ending": 1, "outer_planes_before_relaxing": "Cs, S at 0.5 Å, S at 2.1 Å, Cs at 2.7 Å", "on_the_relaxed_bare_face": "each element's outermost atom lies at a depth of 0.0 Å for Cs and 0.5 Å for S", "hse06_gap_eV": 2.7, "r2scan_rvv10_gap_without_spin_orbit_coupling_eV": 1.91, "spin_orbit_coupling_included": true, "bare_ionisation_energy_eV": 3.35, "bare_electron_affinity_eV": 0.65}, "film": {"formula": "CaSe", "space_group": "Fm-3m", "lattice_lengths_A": [5.92, 5.92, 5.92], "face": "(100)", "cells_in_the_ending": 1, "outer_planes_before_relaxing": "CaSe, CaSe at 3.0 Å", "on_the_relaxed_bare_face": "each element's outermost atom lies at a depth of 0.0 Å for Se and 0.1 Å for Ca", "note": "The lattice lengths are the unstrained crystal's, and the bare levels the strained film's.", "hse06_gap_eV": 2.85, "r2scan_rvv10_gap_without_spin_orbit_coupling_eV": 2.46, "spin_orbit_coupling_included": true, "bare_ionisation_energy_eV": 5.09, "bare_electron_affinity_eV": 2.24}, "fit": "8 cells of CaSe(100) on 5 of CsS(011), with [01-3] along [31-1], in 147.8 Å² and 192 atoms; the film is strained by +4.7% and +0.7% in the plane and −0.8% along its normal", "values": {"valence_offset_eV": -0.78, "conduction_offset_eV": -0.63, "work_of_separation_J_per_m2": 0.23, "shortest_distance_across_A": 3.39, "interface_dipole_eV": 0.96, "alignment": "staggered (type II), with the lower conduction edge in CaSe and the higher valence edge in CsS"}, "standard_errors": {}, "definitions": {"valence_offset_eV": "The film's valence edge less the substrate's.", "conduction_offset_eV": "The film's conduction edge less the substrate's.", "work_of_separation_J_per_m2": "The energy to part the interface into two relaxed slabs, with the film still strained.", "shortest_distance_across_A": "The shortest distance between an atom of the substrate and one of the film.", "interface_dipole_eV": "How far joining raises the film's levels against the substrate's, from where a common vacuum level puts them."}, "search": ["the learned potential PET-MAD, with D3's dispersion, relaxed 32 placings, and has a work of separation of 0.23 J/m² for this one", "CsS ends, before relaxing and in one cell of its face, in Cs, S at 0.5 Å, S at 2.1 Å, Cs at 2.7 Å", "CaSe ends, before relaxing and in one cell of its face, in CaSe, CaSe at 3.0 Å"], "other_endings": [], "bonding": "shortest distance across 3.39 Å (Ca–S, the film's atom first); contacts within 1.17 times their covalent radii and 0.7 Å of both atoms' shortest: Se–Cs 6.1 per nm² at 3.52–4.23 Å, Ca–Cs 5.4 per nm² at 3.72–4.31 Å", "structure": {"cell_A": [[-7.698, -5.76, 0.0], [10.264, -11.519, 0.0], [0.0, 0.0, 53.76]], "symbols": "Cs S S Cs Cs S S Cs Cs S S Cs Cs S S Cs Cs S S Cs Cs S S Cs Cs S S Cs Cs S S Cs Cs S S Cs Cs S S Cs Cs S S Cs Cs S S Cs Cs S S Cs Cs S S Cs Cs S S Cs Cs S S Cs Cs S S Cs Cs S S Cs Cs S S Cs Cs S S Cs Ca Se Ca Se Ca Se Ca Se Ca Se Ca Se Ca Se Ca Se Ca Se Ca Se Ca Se Ca Se Ca Se Ca Se Ca Se Ca Se Ca Se Ca Se Ca Se Ca Se Ca Se Ca Se Ca Se Ca Se Ca Se Ca Se Ca Se Ca Se Ca Se Ca Se Ca Se Ca Se Ca Se Ca Se Ca Se Ca Se Ca Se Ca Se Ca Se Ca Se Ca Se Ca Se Ca Se Ca Se Ca Se Ca Se Ca Se Ca Se Ca Se Ca Se Ca Se Ca Se Ca Se Ca Se Ca Se Ca Se", "substrate_atoms": 80, "positions_from_the_learned_potential_A": [[-0.0, -8.97, 6.76], [2.56, -11.22, 7.26], [2.56, -9.89, 8.91], [2.56, -6.41, 9.41], [2.57, -10.05, 12.4], [2.57, -6.57, 12.92], [-0.0, -10.99, 14.55], [0.0, -7.52, 15.07], [-0.0, -11.14, 18.06], [-0.0, -7.67, 18.58], [-0.0, -6.33, 20.2], [2.57, -8.61, 20.72], [-0.1, -6.63, 23.88], [2.55, -8.77, 24.24], [2.54, -7.69, 26.08], [-0.03, -9.97, 26.02], [-2.57, -3.21, 6.76], [-0.01, -5.46, 7.26], [-0.01, -4.13, 8.91], [-0.01, -0.65, 9.41], [0.0, -4.29, 12.4], [0.0, -0.81, 12.92], [-2.57, -5.23, 14.55], [7.7, -13.28, 15.07], [-2.57, -5.38, 18.06], [7.7, -13.43, 18.58], [7.7, -12.09, 20.2], [0.0, -2.85, 20.72], [7.74, -12.27, 23.7], [-0.07, -3.1, 24.08], [-0.03, -1.9, 25.83], [-2.56, -4.05, 26.19], [5.13, -8.97, 6.76], [7.69, -11.22, 7.26], [7.69, -9.89, 8.91], [-0.01, -12.17, 9.41], [7.7, -10.05, 12.4], [-0.0, -12.33, 12.92], [5.13, -10.99, 14.55], [5.13, -7.52, 15.07], [5.13, -11.14, 18.06], [5.13, -7.67, 18.58], [5.13, -6.33, 20.2], [-0.0, -14.37, 20.72], [5.12, -6.6, 23.77], [7.79, -8.78, 24.13], [0.04, -13.29, 25.83], [5.22, -9.85, 26.14], [2.56, -3.21, 6.76], [-2.57, -11.22, 7.26], [-2.57, -9.89, 8.91], [-2.57, -6.41, 9.41], [-2.57, -10.05, 12.4], [-2.57, -6.57, 12.92], [2.57, -5.23, 14.55], [-5.13, -7.52, 15.07], [2.57, -5.38, 18.06], [-5.13, -7.67, 18.58], [-5.13, -6.33, 20.2], [-2.57, -8.61, 20.72], [-5.17, -6.58, 23.81], [-2.7, -8.88, 24.24], [-2.62, -7.84, 26.1], [2.42, -4.18, 26.14], [2.56, -14.73, 6.76], [-5.14, -5.46, 7.26], [-5.14, -4.13, 8.91], [5.12, -12.17, 9.41], [-5.13, -4.29, 12.4], [5.13, -12.33, 12.92], [2.57, -16.75, 14.55], [2.57, -13.28, 15.07], [2.57, -16.9, 18.06], [2.57, -13.43, 18.58], [2.57, -12.09, 20.2], [5.13, -14.37, 20.72], [2.62, -12.27, 23.68], [5.2, -14.58, 24.11], [5.16, -13.23, 25.74], [2.64, -15.53, 26.16], [2.44, -17.11, 46.89], [-1.89, -2.35, 47.0], [-1.89, -2.34, 44.06], [2.43, -17.11, 44.02], [2.44, -17.1, 41.11], [-1.89, -2.34, 41.11], [-1.89, -2.34, 38.17], [2.44, -17.1, 38.17], [2.44, -17.1, 35.24], [-1.89, -2.34, 35.24], [-1.93, -2.37, 32.34], [10.11, -11.38, 32.36], [10.07, -11.46, 29.57], [-1.96, -2.41, 29.42], [0.51, -4.15, 46.89], [-1.25, -6.67, 47.0], [-1.25, -6.66, 44.06], [0.51, -4.15, 44.02], [0.51, -4.14, 41.11], [-1.25, -6.66, 41.11], [-1.25, -6.66, 38.17], [0.51, -4.14, 38.17], [0.51, -4.14, 35.24], [-1.25, -6.66, 35.24], [-1.22, -6.68, 32.28], [0.52, -4.14, 32.34], [0.49, -4.08, 29.52], [-1.2, -6.54, 29.3], [-3.66, -4.87, 46.89], [-5.42, -7.39, 47.0], [-5.42, -7.38, 44.06], [-3.66, -4.87, 44.02], [-3.66, -4.86, 41.11], [-5.42, -7.38, 41.11], [-5.42, -7.38, 38.17], [-3.66, -4.86, 38.17], [-3.66, -4.86, 35.24], [-5.42, -7.38, 35.24], [-5.41, -7.42, 32.31], [-3.67, -4.89, 32.37], [-3.73, -4.93, 29.6], [-5.44, -7.37, 29.34], [5.32, -7.75, 46.89], [3.56, -10.27, 47.0], [3.56, -10.26, 44.06], [5.32, -7.75, 44.02], [5.32, -7.74, 41.11], [3.56, -10.26, 41.11], [3.56, -10.26, 38.17], [5.32, -7.74, 38.17], [5.32, -7.74, 35.24], [3.56, -10.26, 35.24], [3.55, -10.27, 32.27], [5.33, -7.74, 32.29], [5.37, -7.66, 29.42], [3.57, -10.32, 29.33], [1.15, -8.47, 46.89], [-0.61, -10.99, 47.0], [-0.61, -10.98, 44.06], [1.15, -8.47, 44.02], [1.15, -8.46, 41.11], [-0.61, -10.98, 41.11], [-0.61, -10.98, 38.17], [1.15, -8.46, 38.17], [1.15, -8.46, 35.24], [-0.61, -10.98, 35.24], [-0.6, -10.94, 32.27], [1.19, -8.44, 32.24], [1.33, -8.32, 29.27], [-0.59, -10.97, 29.33], [-3.02, -9.19, 46.89], [2.92, -5.95, 47.0], [2.92, -5.94, 44.06], [-3.02, -9.19, 44.02], [-3.02, -9.18, 41.11], [2.92, -5.94, 41.11], [2.92, -5.94, 38.17], [-3.02, -9.18, 38.17], [-3.02, -9.18, 35.24], [2.92, -5.94, 35.24], [2.95, -5.91, 32.28], [-2.99, -9.15, 32.25], [-2.91, -9.02, 29.26], [2.97, -5.84, 29.34], [5.97, -12.07, 46.89], [4.2, -14.59, 47.0], [4.2, -14.58, 44.06], [5.96, -12.07, 44.02], [5.96, -12.06, 41.11], [4.2, -14.58, 41.11], [4.2, -14.58, 38.17], [5.96, -12.06, 38.17], [5.96, -12.06, 35.24], [4.2, -14.58, 35.24], [4.16, -14.59, 32.32], [5.93, -12.09, 32.32], [5.92, -12.19, 29.46], [4.13, -14.69, 29.41], [1.8, -12.79, 46.89], [7.73, -9.55, 47.0], [7.73, -9.54, 44.06], [1.79, -12.79, 44.02], [1.79, -12.78, 41.11], [7.73, -9.54, 41.11], [7.73, -9.54, 38.17], [1.79, -12.78, 38.17], [1.79, -12.78, 35.24], [7.73, -9.54, 35.24], [7.7, -9.56, 32.28], [1.77, -12.8, 32.29], [1.75, -12.82, 29.41], [7.69, -9.65, 29.32]], "relaxed_positions_A": [[-0.0, -8.97, 6.76], [2.56, -11.22, 7.26], [2.56, -9.89, 8.91], [2.56, -6.41, 9.41], [2.57, -10.05, 12.4], [2.57, -6.57, 12.92], [0.0, -10.99, 14.55], [0.0, -7.52, 15.07], [0.0, -11.14, 18.06], [0.0, -7.67, 18.58], [0.0, -6.33, 20.2], [2.57, -8.61, 20.72], [-0.1, -6.6, 23.85], [2.55, -8.73, 24.26], [2.54, -7.67, 26.1], [-0.03, -9.96, 25.99], [-2.57, -3.21, 6.76], [-0.01, -5.46, 7.26], [-0.01, -4.13, 8.91], [-0.01, -0.65, 9.41], [0.0, -4.29, 12.4], [0.0, -0.81, 12.92], [-2.57, -5.23, 14.55], [7.7, -13.28, 15.07], [-2.57, -5.38, 18.06], [7.7, -13.43, 18.58], [7.7, -12.09, 20.2], [0.0, -2.85, 20.72], [7.74, -12.25, 23.68], [-0.07, -3.06, 24.08], [-0.02, -1.9, 25.84], [-2.55, -4.05, 26.17], [5.13, -8.97, 6.76], [7.69, -11.22, 7.26], [7.69, -9.89, 8.91], [-0.01, -12.17, 9.41], [7.7, -10.05, 12.4], [0.0, -12.33, 12.92], [5.13, -10.99, 14.55], [5.13, -7.52, 15.07], [5.13, -11.14, 18.06], [5.13, -7.67, 18.58], [5.13, -6.33, 20.2], [0.0, -14.37, 20.72], [5.12, -6.56, 23.76], [7.79, -8.74, 24.14], [0.05, -13.29, 25.87], [5.22, -9.84, 26.12], [2.56, -3.21, 6.76], [-2.57, -11.22, 7.26], [-2.57, -9.89, 8.91], [-2.57, -6.41, 9.41], [-2.57, -10.05, 12.4], [-2.57, -6.57, 12.92], [2.57, -5.23, 14.55], [-5.13, -7.52, 15.07], [2.57, -5.38, 18.06], [-5.13, -7.67, 18.58], [-5.13, -6.33, 20.2], [-2.57, -8.61, 20.72], [-5.16, -6.56, 23.79], [-2.69, -8.84, 24.24], [-2.61, -7.82, 26.11], [2.43, -4.17, 26.11], [2.56, -14.73, 6.76], [-5.14, -5.46, 7.26], [-5.14, -4.13, 8.91], [5.12, -12.17, 9.41], [-5.13, -4.29, 12.4], [5.13, -12.33, 12.92], [2.57, -16.75, 14.55], [2.57, -13.28, 15.07], [2.57, -16.9, 18.06], [2.57, -13.43, 18.58], [2.57, -12.09, 20.2], [5.13, -14.37, 20.72], [2.62, -12.24, 23.68], [5.2, -14.55, 24.14], [5.17, -13.2, 25.76], [2.64, -15.54, 26.15], [2.43, -17.11, 46.88], [-1.9, -2.35, 47.0], [-1.89, -2.35, 44.06], [2.43, -17.11, 44.02], [2.43, -17.11, 41.1], [-1.9, -2.35, 41.1], [-1.9, -2.35, 38.17], [2.43, -17.11, 38.17], [2.43, -17.11, 35.23], [-1.9, -2.35, 35.23], [-1.93, -2.37, 32.33], [10.11, -11.38, 32.36], [10.06, -11.47, 29.55], [-1.96, -2.41, 29.42], [0.51, -4.15, 46.88], [-1.26, -6.67, 47.0], [-1.25, -6.67, 44.06], [0.51, -4.15, 44.02], [0.51, -4.15, 41.1], [-1.26, -6.67, 41.1], [-1.26, -6.67, 38.17], [0.51, -4.15, 38.17], [0.51, -4.15, 35.23], [-1.26, -6.67, 35.23], [-1.22, -6.68, 32.27], [0.51, -4.14, 32.35], [0.49, -4.08, 29.52], [-1.21, -6.55, 29.31], [-3.66, -4.87, 46.88], [-5.43, -7.39, 47.0], [-5.42, -7.39, 44.06], [-3.66, -4.87, 44.02], [-3.66, -4.87, 41.1], [-5.43, -7.39, 41.1], [-5.43, -7.39, 38.17], [-3.66, -4.87, 38.17], [-3.66, -4.87, 35.23], [-5.43, -7.39, 35.23], [-5.41, -7.42, 32.31], [-3.67, -4.89, 32.37], [-3.73, -4.93, 29.59], [-5.45, -7.38, 29.36], [5.32, -7.75, 46.88], [3.55, -10.27, 47.0], [3.56, -10.27, 44.06], [5.32, -7.75, 44.02], [5.32, -7.75, 41.1], [3.55, -10.27, 41.1], [3.55, -10.27, 38.17], [5.32, -7.75, 38.17], [5.32, -7.75, 35.23], [3.55, -10.27, 35.23], [3.54, -10.27, 32.26], [5.33, -7.74, 32.28], [5.36, -7.67, 29.41], [3.57, -10.32, 29.32], [1.15, -8.47, 46.88], [-0.61, -10.99, 47.0], [-0.61, -10.99, 44.06], [1.15, -8.47, 44.02], [1.15, -8.47, 41.1], [-0.61, -10.99, 41.1], [-0.61, -10.99, 38.17], [1.15, -8.47, 38.17], [1.15, -8.47, 35.23], [-0.61, -10.99, 35.23], [-0.59, -10.95, 32.26], [1.19, -8.44, 32.24], [1.32, -8.33, 29.26], [-0.58, -10.96, 29.32], [-3.02, -9.19, 46.88], [2.91, -5.95, 47.0], [2.92, -5.95, 44.06], [-3.02, -9.19, 44.02], [-3.02, -9.19, 41.1], [2.91, -5.95, 41.1], [2.91, -5.95, 38.17], [-3.02, -9.19, 38.17], [-3.02, -9.19, 35.23], [2.91, -5.95, 35.23], [2.95, -5.92, 32.27], [-2.99, -9.16, 32.26], [-2.92, -9.03, 29.26], [2.97, -5.84, 29.33], [5.96, -12.07, 46.88], [4.2, -14.59, 47.0], [4.2, -14.59, 44.06], [5.96, -12.07, 44.02], [5.96, -12.07, 41.1], [4.2, -14.59, 41.1], [4.2, -14.59, 38.17], [5.96, -12.07, 38.17], [5.96, -12.07, 35.23], [4.2, -14.59, 35.23], [4.15, -14.6, 32.31], [5.93, -12.1, 32.31], [5.91, -12.21, 29.43], [4.13, -14.7, 29.39], [1.79, -12.79, 46.88], [7.72, -9.55, 47.0], [7.73, -9.55, 44.06], [1.79, -12.79, 44.02], [1.79, -12.79, 41.1], [7.72, -9.55, 41.1], [7.72, -9.55, 38.17], [1.79, -12.79, 38.17], [1.79, -12.79, 35.23], [7.72, -9.55, 35.23], [7.7, -9.57, 32.27], [1.77, -12.8, 32.28], [1.74, -12.83, 29.38], [7.69, -9.65, 29.32]], "largest_force_eV_per_A": 0.03}, "notes_on_the_results": {"warnings": ["The calculated cell of CsS differs in shape from its measured one by over 5%, so the fit and the strains may not be the real crystal's."]}, "run_times": ["structure search with the learned potential PET-MAD and D3 (192 atoms): 177 s on 16 vCPUs (AMD EPYC).", "r²SCAN+rVV10 potentials and edges of a bulk crystal in our DFT code, 2 runs (2 to 4 atoms): 5 to 9 s each on 16 vCPUs (AMD EPYC).", "HSE06 band edges of a bulk crystal in our DFT code, 2 runs (2 to 4 atoms): 5 to 7 s each on 16 vCPUs (AMD EPYC).", "r²SCAN+rVV10 relaxation of a slab in our DFT code, 3 runs (80 to 192 atoms): 91 to 1,082 s each on 16 vCPUs (Intel Xeon).", "r²SCAN+rVV10 single point of a slab in our DFT code, 3 runs (80 to 192 atoms): 36 to 545 s each on 16 vCPUs (AMD EPYC, Intel Xeon)."]}